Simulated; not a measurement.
{"formula": "YbRuRhGe2", "space_group": "I-4m2", "property": "orbital make-up of the electronic states", "method": {"name": "r²SCAN, with Löwdin's projections of the states", "program": "our DFT code", "known_error": "In our tests on 61 crystals, our DFT code and VASP agreed within 0.05 eV on a centre and 1 point on a share nine times in ten, but another choice of orbitals often changes a share by 10 to 60% of itself, and typically moves a centre by 0.1 eV, or by 0.3 for an early metal's d and 0.7 for a metal's p."}, "notes": ["Our DFT code projects the states on free atoms' orbitals, made orthogonal by Löwdin's method, and our own script averages over energy, so counts and shares are approximate.", "A shell's centre is the mean energy of the middle 80% of its filled states, over all its element's atoms, and its marks are the means around their 10% and 90% points. Its count includes its share of the bonds, so a formally empty shell has one too.", "Energies are from the Fermi level, and states are counted down to −12 eV, or −17 for Yb 5d, Ge 4s and Ge 4p. A shell may have gaps between its marks, so its centre is a mean and needn't be a level. Weight in a distant band can pull a mark far out, and the centre too.", "Densities of states are of both spins, and are converged to about 5%, except beside narrow peaks and in dips. Those at the Fermi level are averaged over about 0.1 eV, so beside a steep edge they take in its tail.", "The rest of the states lies in shells that aren't named, such as most elements' outer s, or in no orbital, as between the atoms. Most metals' empty p shells aren't projected on, so their neighbours' counts and shares take in part of that weight.", "The d shell of Yb is wide enough to take in part of the neighbours' states, so its weight in the filled states and at the Fermi level can be too high.", "These states are calculated without spin–orbit coupling, which would split Yb 4f.", "The remaining notes are on the crystal's structure and ground state.", "r²SCAN binds trivalent Yb too weakly, by about 0.6 eV for each Yb atom beyond its usual error, and divalent YbCl₂ by 0.4, in our tests against measurement. It also puts Yb's filled 4f levels too high, which narrows the gap of a compound of divalent Yb or closes it."], "caution": "The crystal's structure or ground state is in some doubt; see the notes after the results.", "structure": {"cell": {"a": 4.181, "c": 10.062}, "sites": [["Yb", "2a", 0, 0, 0], ["Ru", "2c", 0, 0.5, 0.25], ["Rh", "2d", 0, 0.5, 0.75], ["Ge", "4e", 0, 0, 0.3719]], "relaxed_in": "r²SCAN", "starting_structure": "a calculated one from the Open Quantum Materials Database"}, "values": {"filled_shells": {"Yb 5d": {"electrons_per_atom": 1.7, "centre_eV": -4.01, "lower_mark_eV": -10.0, "upper_mark_eV": -0.4}, "Yb 4f": {"electrons_per_atom": 13.6, "centre_eV": -0.54, "lower_mark_eV": -0.8, "upper_mark_eV": -0.2}, "Ru 4d": {"electrons_per_atom": 7.5, "centre_eV": -2.31, "lower_mark_eV": -4.8, "upper_mark_eV": -0.7}, "Rh 4d": {"electrons_per_atom": 8.4, "centre_eV": -2.88, "lower_mark_eV": -4.9, "upper_mark_eV": -1.2}, "Ge 4s": {"electrons_per_atom": 1.2, "centre_eV": -9.4, "lower_mark_eV": -10.8, "upper_mark_eV": -5.2}, "Ge 4p": {"electrons_per_atom": 2.7, "centre_eV": -3.64, "lower_mark_eV": -6.0, "upper_mark_eV": -1.2}}, "states_at_the_fermi_level_per_eV_per_atom": 0.81, "mean_states_per_eV_per_atom_in_ranges_from_the_fermi_level": {"−1.5 to 0 eV": 2.46, "−0.3 to 0 eV": 1.75, "0 to 0.3 eV": 0.45, "0 to 1.5 eV": 0.45}, "shares_at_the_fermi_level_percent": {"Yb 4f": 63, "Ru 4d": 13, "Ge 4p": 8, "Yb 5d": 6, "Rh 4d": 6, "Ge 4s": 1, "the rest": 3}, "states_at_the_fermi_level_per_eV_per_atom_of_its_element": {"Yb 5d": 0.25, "Yb 4f": 2.56, "Ru 4d": 0.52, "Rh 4d": 0.23, "Ge 4s": 0.027, "Ge 4p": 0.15}}, "ground_state": {"method": "r²SCAN", "program": "our DFT code", "energy_above_hull_meV_per_atom": 0, "magnetic_order": "ferromagnetic", "kind_of_order_is_decided_in_this_method": false}, "notes_on_the_results": {"notes": ["Within 1.5 eV of the Fermi level the density of states, per eV and atom and averaged over about 0.1 eV, is highest (8.22) at −0.60 eV. It stays above half of that from −0.72 to −0.48 eV. Within 1.5 eV of the Fermi level it is lowest (0.32) at +0.40 eV.", "The remaining notes are on the crystal's structure and ground state.", "The magnetic order is undecided, since the lowest states are too close to rank with confidence. DFT often gives a metal weak moments that the real one lacks, so this one's may not be real.", "Spin–orbit coupling takes the ground state's density of states at the Fermi level from 0.81 to 1.32 per eV per atom. So large a change may come from a sharp peak, and is then unreliable."]}, "run_times": {"this_property": ["Our DFT code, r²SCAN single point with density of states (5 atoms, 9×9×9 k-mesh, 17×17×17 k-mesh for the density of states, spin-polarised): 1.8 min on 16 vCPUs (Intel Xeon)."]}}